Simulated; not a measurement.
{"formula": "ZnS", "space_group": "P6_3mc", "property": "point defect", "of": {"defect": "S on Zn's site", "site": ["Zn", "2b", "1/3", "2/3", 0.75]}, "method": {"name": "HSE06 supercell at one k-point, with the atoms held where r²SCAN left them after a search in PBEsol, and corrected for its size", "program": "VASP 6.6.1, with our DFT code for the band gap and the permittivities, and pydefect 0.10.1 for the correction", "known_error": "This sort of defect wasn't checked systematically, but donors' levels deeper than 0.1 eV were 0.3 eV from measured ones on average, and anion vacancies' 0.5 eV."}, "notes": ["Only the nearest neighbours are listed, so longer bonds may be left out.", "The remaining notes are on the crystal's structure and ground state.", "The gap in r²SCAN is typically 20 to 30% too narrow, by our tests."], "caution": "Some of these results are doubtful; see the notes after them.", "structure": {"cell": {"a": 3.81, "c": 24.913}, "sites": [["Zn", "2a", 0, 0, 0], ["Zn", "2b", "1/3", "2/3", 0.1249], ["Zn", "2b", "1/3", "2/3", 0.3751], ["Zn", "2b", "1/3", "2/3", 0.75], ["S", "2a", 0, 0, 0.0937], ["S", "2b", "1/3", "2/3", 0.2186], ["S", "2b", "1/3", "2/3", 0.4688], ["S", "2b", "1/3", "2/3", 0.8438]], "relaxed_in": "r²SCAN", "starting_structure": "a measured one from the Crystallography Open Database"}, "values": {"host_band_gap_eV": 3.39, "stable_charges": [2, 1, 0, -1, -2], "transition_levels": [{"charges": "+2/+1", "above_valence_band_eV": 0.07, "below_conduction_band_eV": 3.32}, {"charges": "+1/0", "above_valence_band_eV": 0.68, "below_conduction_band_eV": 2.71}, {"charges": "0/-1", "above_valence_band_eV": 2.07, "below_conduction_band_eV": 1.31}, {"charges": "-1/-2", "above_valence_band_eV": 2.14, "below_conduction_band_eV": 1.24}]}, "ground_state": {"method": "r²SCAN", "program": "our DFT code", "energy_above_hull_meV_per_atom": 0, "magnetic_order": "none"}, "notes_on_the_results": {"notes": ["Charges from +4 to −2 were calculated, in a supercell of 112 atoms whose images lie 10.1 Å apart. There, at one mean-value k-point, away from Γ, VASP relaxed 27 defect structures with PBEsol, and then, with r²SCAN, the best at each charge that the defect held. A relaxation stops, often at its first step in the second functional, once it is predicted to gain under 4 meV more in the first or 8 meV in the second, and that gain is counted. One that runs out of steps may have up to 50 meV left. The size correction (after Kumagai and Oba) uses a static permittivity of 8.5 to 8.6 by axis. Of three sites it is on the one that is lowest at a charge of +4, by 0.04 and 0.04 eV in PBEsol. Its other charges were started only there, and on another site its levels may differ. Of the four sites that Zn has, only three were calculated.", "VASP then ran HSE06 on five of the defect's structures and on the perfect cell, with the atoms held. Those are the states that were stable in r²SCAN or might become so, and the hybrid hasn't tested any other charge. The valence-band top is the perfect cell's highest level, moved by r²SCAN's step from its k-point to the true top, and the gap of 3.4 eV is HSE06's by our DFT code.", "As the Fermi level rises through the gap, the defect's charge goes from +2 to +1, then 0, then −1, then −2. (+2/+1) lies 0.07 eV above the valence-band top and 3.32 eV below the conduction-band bottom. (+1/0) lies 0.68 eV above the valence-band top and 2.71 eV below the conduction-band bottom. (0/−1) lies 2.07 eV above the valence-band top and 1.31 eV below the conduction-band bottom. (−1/−2) lies 2.14 eV above the valence-band top and 1.24 eV below the conduction-band bottom.", "Counting from the valence-band top, the study from r²SCAN's energies, in the same gap, has (+2/+1) at 0.31 eV; (+1/0) at 0.76 eV; (0/−1) at 1.99 eV; (−1/−2) at 2.15 eV.", "At a charge of +2, it has 2 S at 2.09 to 2.16 Å, where Zn had 4 S at 2.34 Å (of which 2 S are now 2.68 Å away). At a charge of +1, with one unpaired electron and 70% of the atoms' spin on two S, it has 2 S at 2.14 to 2.18 Å, where Zn had 4 S at 2.34 Å (of which 2 S are now 2.69 to 2.92 Å away), and lies 0.5 Å off the site. At a charge of 0, it has 3 S at 2.30 to 2.36 Å, where Zn had 4 S at 2.34 Å (of which 1 S is now 3.18 Å away), and lies 0.8 Å off the site. At a charge of −1, with one unpaired electron and 59% of the atoms' spin on one S, it has 2 S at 2.14 to 2.51 Å, where Zn had 4 S at 2.34 Å (of which 2 S are now 2.89 to 3.25 Å away), and lies 1.1 Å off the site. At a charge of −2, it has 1 S at 2.14 Å and 1 Zn at 2.27 Å, where Zn had 4 S at 2.34 Å (of which 3 S are now 2.65 to 3.31 Å away), and lies 1.4 Å off the site, and one S atom has moved 0.8 Å away from the defect's site.", "That near the valence-band top, and at so high a charge, (+2/+1) may not lie in the gap at all, given the error of the correction for the cell's size.", "The charge −1 is stable by only 0.04 eV, which is within this method's error, so it may not be stable at all. HSE06 often makes so wide a gap too narrow, by a few tenths of an eV or, in the widest, by over 2 eV, so levels may lie further from one edge or both than is given, and one just inside the true gap may be missed.", "Another form of this crystal is 1 meV per atom lower, so this one may be unstable to a distortion that this supercell can't hold."]}, "run_times": {"this_property": ["Our DFT code, r²SCAN single point (16 atoms, 36 k-points): 8 s on 4 vCPUs (Intel Xeon 6975P-C).", "Our DFT code, HSE06 single point (16 atoms, 36 k-points): 28 s on 16 vCPUs (AMD EPYC).", "Our DFT code, r²SCAN single point with band energies (16 atoms, 128 k-points, bands at 4 k-points): 19 s on 4 vCPUs (Intel Xeon 6975P-C).", "Our DFT code, r²SCAN DFPT Γ-point phonons, permittivity and Born charges with their ground state (16 atoms, 98 k-points, further k-points of its own for the field's response): 97 s on 16 vCPUs (AMD EPYC).", "pydefect, finite-size charge corrections, 29 runs: 2 to 4 s each on 4 vCPUs, summing to 77 s.", "Its runs, timed or not, include those on the perfect crystal, and the semilocal search for the defect's structures."]}}